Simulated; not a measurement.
{"formula": "Ca8Al3", "space_group": "P-1", "property": "surface energy and work function", "of": {"face": "(0 1 0)", "terminations": ["Al, with 2 Ca at 0.35 Å beneath it as cut", "Ca, with Ca2Al at 0.79 Å beneath it as cut"]}, "method": {"name": "r²SCAN on a slab", "program": "dft", "known_error": "In our r²SCAN tests on four faces of Fe and Ni, work functions were 0.25 to 1.0 eV too low, and Fe's mean surface energy matched measurement; other magnets' are untested."}, "notes": ["The slab was started in the crystal's magnetic order, and no other was tried at the face.", "The surface stress is rough: in our test on one face of a metal, it went from 0.8 to 1.9 N/m with the mesh and the thickness.", "The cut breaks 16.8 Ca–Ca (3.43 to 3.93 Å) and 11.2 Ca–Al (3.21 to 3.61 Å) bonds per nm², for the two new faces together.", "The slab's two sides differ, so its energy and stress are their means, and any pair of numbers is in the order of the terminations.", "The slab is bare and stoichiometric. A learned potential (PET-OMat) chose its cut and starting positions, from which r²SCAN relaxed it, with its middle held. A reconstruction may have been missed, and no other thickness was tried."], "caution": "The crystal's structure or ground state is in some doubt; see the notes after the results.", "values": {"mean_surface_energy_J_per_m2": 0.69, "work_function_eV": [3.05, 2.71], "mean_tensile_surface_stress_averaged_over_directions_N_per_m": 0.3, "outer_atoms_move_out_from_slab_middle_A": [{"Al": -0.26}, {"Ca": -0.1}]}, "structure": {"cell": {"a": 9.463, "b": 9.54, "c": 9.608, "alpha": 99.04, "beta": 100.94, "gamma": 119.75}, "sites": [["Ca", "2i", 0.033, 0.702, 0.1494], ["Ca", "2i", 0.0439, 0.7102, 0.7969], ["Ca", "2i", 0.1677, 0.122, 0.3901], ["Ca", "2i", 0.2018, 0.4974, 0.6107], ["Ca", "2i", 0.2742, 0.152, 0.8004], ["Ca", "2i", 0.3793, 0.4006, 0.149], ["Ca", "2i", 0.4206, 0.7687, 0.3937], ["Ca", "2i", 0.4622, 0.0612, 0.1707], ["Al", "1a", 0, 0, 0], ["Al", "1h", 0.5, 0.5, 0.5], ["Al", "2i", 0.1762, 0.8403, 0.5262], ["Al", "2i", 0.3267, 0.6623, 0.9998]], "relaxed_in": "r²SCAN", "starting_structure": "a calculated one from the Materials Project", "slab": {"atoms": 44, "thickness_A": 15.8, "surface_cell": {"a": 9.46, "b": 9.61, "gamma": 79.1}}}, "ground_state": {"method": "r²SCAN", "program": "dft", "energy_above_hull_meV_per_atom": 0, "magnetic_order": "ferromagnetic", "kind_of_order_is_decided_in_this_method": false}, "notes_on_the_results": {"notes": ["Another cut of this face gives 0.72 J/m², as the mean of its two sides.", "Another cut of this face gives 0.75 J/m².", "The remaining notes are on the crystal's structure and ground state.", "The magnetic order is undecided, since a rougher run with opposed spins, which are slight within the atomic spheres, ended near or below parallel spins and wasn't followed up. DFT often gives a metal weak moments that the real one lacks, so this one's may not be real."]}, "run_times": {"this_property": ["The learned potential PET-OMat, first guess at the structure, which DFT may not use (22 atoms): 7 s on 4 vCPUs (Intel Xeon).", "The learned potential PET-OMat, screening and relaxations of candidate slabs, 3 runs (at most 96 atoms): from 88 s (1 face) to 7.4 min (13 faces) on 16 vCPUs (AMD EPYC), summing to 11 min.", "r²SCAN relaxation in a fixed cell, 7 runs (spin-polarised, cell with vacuum): from 7.8 min (44 atoms, 16 k-points, 5 steps) to 24 min (88 atoms, 8 k-points, 6 steps) on 16 vCPUs (Intel Xeon), summing to 95 min.", "r²SCAN relaxation in a fixed cell (88 atoms, 8 k-points, spin-polarised, cell with vacuum, 6 steps): 19 min on 32 vCPUs (Intel Xeon).", "r²SCAN single point, 13 runs (spin-polarised): from 4.0 min (44 atoms, 162 k-points) to 35 min (88 atoms, 18 k-points, cell with vacuum) on 16 vCPUs, summing to 3.0 h.", "Together these used 87 vCPU-hours.", "These runs were for 8 cuts of its faces together."]}}